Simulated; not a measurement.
{"formula": "CsAuO", "space_group": "I4/mmm", "property": "infrared spectrum", "method": {"name": "r²SCAN+rVV10, from the harmonic vibrations at Γ and the Born charges, with the response to a field in r²SCAN", "program": "dft", "known_error": "In our tests of r²SCAN on 200 measured infrared and Raman lines of 41 crystals, half of the frequencies were within 1.6% and nine in ten within 7%, soft ones worst, but no intensity was compared with a measurement."}, "notes": ["Only a few kinds of bond are examined in naming a mode's motion, so it may also stretch others.", "The lines are at their harmonic, transverse frequencies. Stability away from Γ wasn't calculated. Intensities are areas, averaged over directions and for a mole of the formula as it's written. A relative one has the largest as 100, and is null where symmetry forbids the line. Brackets give the direction of the field that is absorbed. Only the main shares of the kinetic energy are given.", "The values leave out spin–orbit coupling.", "The remaining notes are on the crystal's structure and ground state.", "In our tests on compounds of Rh, Ir, Pd, Pt or Au with oxygen or a halogen, the gap in r²SCAN+rVV10 was typically 30 to 50% narrower than HSE06's, which may itself be too wide."], "caution": "The crystal's structure or ground state is in some doubt; see the notes after the results.", "values": {"infrared_active_lines": 7, "strongest_line_cm-1": 535, "its_intensity_km_per_mol": 415, "total_intensity_km_per_mol": 620, "highest_polar_longitudinal_frequency_cm-1": 568, "lines": [{"frequency_cm-1": 30, "symmetry": "Eg", "relative_intensity": null, "raman_active": true, "kinetic_energy": "Au 60%, Cs 34%", "motion": "turns Au₄O₄ groups"}, {"frequency_cm-1": 44, "symmetry": "B1g", "relative_intensity": null, "raman_active": true, "kinetic_energy": "Cs 84%"}, {"frequency_cm-1": 50, "symmetry": "A2g", "relative_intensity": null, "raman_active": false, "kinetic_energy": "Au 74%, Cs 16%", "motion": "turns Au₄O₄ groups"}, {"frequency_cm-1": 57, "symmetry": "Eu (⊥ c)", "relative_intensity": 3, "raman_active": false, "kinetic_energy": "Cs 83%, Au 16%"}, {"frequency_cm-1": 60, "symmetry": "B2g", "relative_intensity": null, "raman_active": true, "kinetic_energy": "Au 66%, Cs 34%", "motion": "bends Au₄O₄ groups"}, {"frequency_cm-1": 62, "symmetry": "A2g", "relative_intensity": null, "raman_active": false, "kinetic_energy": "Cs 84%"}, {"frequency_cm-1": 74, "symmetry": "B2u", "relative_intensity": null, "raman_active": false, "kinetic_energy": "Cs 91%"}, {"frequency_cm-1": 74, "symmetry": "A1g", "relative_intensity": null, "raman_active": true, "kinetic_energy": "Cs 100%"}, {"frequency_cm-1": 77, "symmetry": "B1u", "relative_intensity": null, "raman_active": false, "kinetic_energy": "Au 100%", "motion": "bends Au₄O₄ groups"}, {"frequency_cm-1": 80, "symmetry": "Eu (⊥ c)", "relative_intensity": 7, "raman_active": false, "kinetic_energy": "Cs 76%, Au 23%"}, {"frequency_cm-1": 80, "symmetry": "A2u (∥ c)", "relative_intensity": 5, "raman_active": false, "kinetic_energy": "Cs 61%, Au 39%"}, {"frequency_cm-1": 82, "symmetry": "Eg", "relative_intensity": null, "raman_active": true, "kinetic_energy": "Cs 65%, Au 35%"}, {"frequency_cm-1": 88, "symmetry": "B2g", "relative_intensity": null, "raman_active": true, "kinetic_energy": "Cs 66%, Au 34%"}, {"frequency_cm-1": 96, "symmetry": "B1g", "relative_intensity": null, "raman_active": true, "kinetic_energy": "Au 72%, Cs 16%", "motion": "bends Au₄O₄ groups"}, {"frequency_cm-1": 117, "symmetry": "A1g", "relative_intensity": null, "raman_active": true, "kinetic_energy": "Au 100%", "motion": "bends Au₄O₄ groups"}, {"frequency_cm-1": 128, "symmetry": "Eu (⊥ c)", "relative_intensity": 0, "raman_active": false, "kinetic_energy": "Au 93%", "motion": "bends Au₄O₄ groups"}, {"frequency_cm-1": 159, "symmetry": "B2u", "relative_intensity": null, "raman_active": false, "kinetic_energy": "O 91%", "motion": "bends Au₄O₄ groups"}, {"frequency_cm-1": 236, "symmetry": "Eg", "relative_intensity": null, "raman_active": true, "kinetic_energy": "O 93%", "motion": "bends Au₄O₄ groups"}, {"frequency_cm-1": 291, "symmetry": "A2u (∥ c)", "relative_intensity": 13, "raman_active": false, "kinetic_energy": "O 95%", "motion": "bends Au₄O₄ groups"}, {"frequency_cm-1": 487, "symmetry": "A2g", "relative_intensity": null, "raman_active": false, "kinetic_energy": "O 88%", "motion": "stretches Au–O antisymmetrically"}, {"frequency_cm-1": 501, "symmetry": "B1g", "relative_intensity": null, "raman_active": true, "kinetic_energy": "O 85%", "motion": "stretches Au–O"}, {"frequency_cm-1": 508, "symmetry": "Eu (⊥ c)", "relative_intensity": 20, "raman_active": false, "kinetic_energy": "O 98%", "motion": "stretches Au–O"}, {"frequency_cm-1": 535, "symmetry": "Eu (⊥ c)", "relative_intensity": 100, "raman_active": false, "kinetic_energy": "O 91%", "motion": "stretches Au–O antisymmetrically"}, {"frequency_cm-1": 538, "symmetry": "B2g", "relative_intensity": null, "raman_active": true, "kinetic_energy": "O 100%", "motion": "stretches Au–O"}, {"frequency_cm-1": 549, "symmetry": "A1g", "relative_intensity": null, "raman_active": true, "kinetic_energy": "O 100%", "motion": "stretches Au–O symmetrically"}]}, "structure": {"cell": {"a": 10.092, "c": 6.137}, "sites": [["Cs", "8i", 0.2981, 0, 0], ["Au", "8h", 0.3532, 0.3532, 0], ["O", "8j", 0.2163, 0.5, 0]], "relaxed_in": "r²SCAN+rVV10", "starting_structure": "a calculated one from the Materials Project"}, "ground_state": {"method": "r²SCAN+rVV10", "program": "dft", "energy_above_hull_meV_per_atom": 0, "magnetic_order": "none"}, "notes_on_the_results": {"notes": ["By symmetry, the optical modes are 3A1g + 3B1g + 3B2g + 3Eg, seen in Raman spectra alone; 2A2u + 5Eu, seen in infrared spectra alone; and 3A2g + B1u + 2B2u, seen in neither.", "The Born charges, as means over directions and each element's atoms, are 1.43 for Cs, 0.23 for Au and −1.66 for O. A line's dipole needn't follow from the mean Born charges, since their principal values run from 1.08 to 1.62 for Cs, from −0.63 to 1.95 for Au and from −2.05 to −0.96 for O.", "The remaining notes are on the crystal's structure and ground state.", "Learned potentials relaxed some other structures of this formula and put them higher, and DFT didn't calculate them, so one may still be lower."]}, "run_times": {"this_property": ["r²SCAN+rVV10 finite-difference Γ-point phonons with their ground state (12 atoms, 45 k-points): 30 s on 16 vCPUs (AMD EPYC).", "r²SCAN DFPT permittivity and Born charges with their ground state (12 atoms, 45 k-points, further k-points of its own for the field's response): 19 s on 16 vCPUs (AMD EPYC).", "Together these used 13 vCPU-minutes."]}}